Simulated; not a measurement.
{"formula": "Ag3AsSe4", "space_group": "P-43m", "property": "orbital make-up of the electronic states", "method": {"name": "r²SCAN+rVV10, with Löwdin's projections of the states", "program": "our DFT code", "known_error": "In our tests on 61 crystals, our DFT code and VASP agreed within 0.05 eV on a centre and 1 point on a share nine times in ten, but another choice of orbitals often changes a share by 10 to 60% of itself, and typically moves a centre by 0.1 eV, or by 0.3 for an early metal's d and 0.7 for a metal's p."}, "notes": ["Our DFT code projects the states on free atoms' orbitals, made orthogonal by Löwdin's method, and our own script averages over energy, so counts and shares are approximate.", "A shell's centre is the mean energy of the middle 80% of its filled states, over all its element's atoms, and its marks are the means around their 10% and 90% points. Its count includes its share of the bonds, so a formally empty shell has one too.", "Energies are from the Fermi level, and states are counted down to −12 eV, or −17 for As 4s, As 4p and Se 4p. A shell may have gaps between its marks, so its centre is a mean and needn't be a level. Weight in a distant band can pull a mark far out, and the centre too.", "Densities of states are of both spins, and are converged to about 5%, except beside narrow peaks and in dips. Those at the Fermi level are averaged over about 0.1 eV, so beside a steep edge they take in its tail.", "The rest of the states lies in shells that aren't named, such as most elements' outer s, or in no orbital, as between the atoms. Most metals' empty p shells aren't projected on, so their neighbours' counts and shares take in part of that weight.", "These states are calculated without spin–orbit coupling, which would split Se 4p."], "structure": {"cell": {"a": 5.901}, "sites": [["Ag", "3c", 0, 0.5, 0.5], ["As", "1a", 0, 0, 0], ["Se", "4e", 0.2333, 0.2333, 0.2333]], "relaxed_in": "r²SCAN+rVV10", "starting_structure": "a calculated one from the Alexandria database"}, "values": {"filled_shells": {"Ag 4d": {"electrons_per_atom": 9.8, "centre_eV": -3.69, "lower_mark_eV": -4.7, "upper_mark_eV": -1.9}, "As 4s": {"electrons_per_atom": 1.6, "centre_eV": -12.59, "lower_mark_eV": -15.3, "upper_mark_eV": -7.8}, "As 4p": {"electrons_per_atom": 2.8, "centre_eV": null, "lower_mark_eV": null, "upper_mark_eV": -2.6}, "Se 4p": {"electrons_per_atom": 4.6, "centre_eV": -3.07, "lower_mark_eV": -5.7, "upper_mark_eV": -0.5}}, "states_at_the_fermi_level_per_eV_per_atom": 0.32, "mean_states_per_eV_per_atom_in_ranges_from_the_fermi_level": {"−1.5 to 0 eV": 0.68, "−0.3 to 0 eV": 0.69, "0 to 0.3 eV": 0.11, "0 to 1.5 eV": 0.17}, "shares_at_the_fermi_level_percent": {"Se 4p": 70, "Ag 4d": 23, "As 4s": 2, "As 4p": 1, "the rest": 4}, "states_at_the_fermi_level_per_eV_per_atom_of_its_element": {"Ag 4d": 0.19, "As 4s": 0.057, "As 4p": 0.022, "Se 4p": 0.45}}, "ground_state": {"method": "r²SCAN+rVV10", "program": "our DFT code", "energy_above_hull_meV_per_atom": 92, "magnetic_order": "none"}, "notes_on_the_results": {"notes": ["Part of As 4p lies far down, among the s bands, which pull its lower mark down to −13.5 eV, and can pull its centre too, which comes out at −6.03 eV, so neither is given as a value.", "Within 1.5 eV of the Fermi level the density of states, per eV and atom and averaged over about 0.1 eV, is highest (1.01) at −1.25 eV. It stays above half of that from −1.48 to −0.03 eV. Within 1.5 eV of the Fermi level it is lowest (0.000) at the upper end of that range.", "The remaining notes are on the crystal's structure and ground state.", "Another structure of this formula, one built by analogy with a form of Ag₃PSe₄, in space group Pmn2_1, lies 53 meV per atom below the crystal."]}, "run_times": {"this_property": ["Our DFT code, r²SCAN+rVV10 single point with density of states (8 atoms, 6×6×6 k-mesh, 11×11×11 k-mesh for the density of states): 41 s on 4 vCPUs (AMD EPYC)."]}}